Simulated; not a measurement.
{"kind": "a ferroelectric domain wall in a random alloy", "material": "Al₀.₆₆₇Y₀.₃₃₃N", "phase": "wurtzite (P6₃mc), whose non-polar parent has flat hexagonal layers. That phase is assumed, and needn't be the stable one, nor switch in practice", "condition": "on its own relaxed lattice", "wall": "180° wall on (11-20), the armchair inversion boundary", "method": "Plane-wave PAW DFT at 0 K, with no applied field and no zero-point energy, in the DFT code, whose builds are named with the runs below. The main method is r²SCAN+rVV10, on whose forces the structures were relaxed. The periodic cell has 240 sites and two walls, and is 25 Å long. It holds one random arrangement (number 1), with the guests spread evenly over the planes, and its lattice is the single domain's, relaxed in the host's shape. The wall's energy is the mean of four walls, from two cells in which the domains have changed places, so that the alloy's local preference for either domain cancels. One wall was then put at four places, 1.7 Å apart, which climbing elastic bands join, with the wall held flat, so that all the rows of atoms in one plane reverse together. A wall that moves row by row meets lower barriers. The learned potential PET-MAD proposed starts and steps. It relaxed 6 shaken copies of each single domain, 11 of each place of the wall and several starting paths for each band, and DFT tried the lowest. A copy of a single domain in which a row had reversed wasn't counted, though in a rich alloy one can be lower. The values in r²SCAN, PBEsol, LDA and HSE06 are single points on the main method's structures, stretched as each one's lattice of the pure host is, which tend to agree better than separate relaxations would. In a rich alloy the pure host's stretch leaves the other methods under stress. The DFT code's energies are on a shifted 2×2×1 k-mesh, at a cutoff of 540 eV (510 in HSE06). Its search for lower electronic states was on for each of those points, which were closed shells, without spin.", "numerical_checks": "One arrangement in a small cell is only a sample. Along one series of AlScN the wall's energy strayed from a smooth trend by up to about 20%. Barriers hold only for the cell that is named, since in AlN eight lone defects' effects on one changed by 100% of their mean size, on average, in a cell of twice the area.", "series": ["The 180° wall on (11-20), the armchair inversion boundary, in AlN alloyed with Y, in arrangement 1, changing the share of its Al that is replaced", "The 180° wall on (11-20), the armchair inversion boundary, in AlN with about 33% of its Al replaced, in arrangement 1, changing the guests"], "lab_check": "No measured barrier or binding energy was found, nor any directly measured wall energy, so those are unchecked. The main method met five of six marks on walls' structure and gap, which were set beforehand. At GaN's (10-10) wall one domain's Ga layers lie 7.5 pm along c from the other's N layers, against a measured 8 ± 1 (7% less), and the wall expands by 4.7 pm, against 0 ± 4, which is the miss (1.7% of the planes' spacing; Labat et al., doi:10.1021/acsnano.5b03857). That plane is lower than (11-20), as is seen. The gap there is unchanged within 0.4%, where luminescence suggests a fall of 0.55% (arXiv:1607.04036). That met its mark only barely, so small changes of a gap shouldn't be trusted. In GaN with 31% Sc, the steps between facing columns are 2% larger for the metals, and 15% smaller for N, than those imaged in a film that its authors modelled at that share (arXiv:2312.08645).", "wall_energy_mJ_per_m2": {"r²SCAN+rVV10": 210, "r²SCAN": 203, "PBEsol": 190, "LDA": 200, "HSE06": 198}, "mean_barrier_of_the_three_steps_in_both_directions_mJ_per_m2": {"r²SCAN+rVV10": 171, "r²SCAN": 171, "PBEsol": 154, "LDA": 163, "HSE06": 170}, "agreement": "The methods agree on the sign of the wall's energy, and span 10% of the largest value. The methods agree on the sign of the mean barrier to one step of the wall, and span 10% of the largest value.", "frame": "The wall lies in the xy plane, with the domain A above it and B below, and a step moves it upwards, so that B grows. From the non-polar parent, A's cations are shifted against its anions towards +x, and B's towards −x, and at a 90° wall both towards +z as well. A row is a line of atoms along x.", "steps": [{"band": 1, "cations_in_the_rows_that_reverse": {"Al": 6, "Y": 2}, "barrier_upwards_and_downwards_eV": {"r²SCAN+rVV10": [1.079, 1.533], "r²SCAN": [1.091, 1.533], "PBEsol": [1.005, 1.338], "LDA": [1.038, 1.408], "HSE06": [1.092, 1.496]}}, {"band": 2, "cations_in_the_rows_that_reverse": {"Y": 3, "Al": 5}, "barrier_upwards_and_downwards_eV": {"r²SCAN+rVV10": [1.508, 1.038], "r²SCAN": [1.499, 1.025], "PBEsol": [1.341, 0.94], "LDA": [1.424, 0.999], "HSE06": [1.463, 0.994]}}, {"band": 3, "cations_in_the_rows_that_reverse": {"Al": 5, "Y": 3}, "barrier_upwards_and_downwards_eV": {"r²SCAN+rVV10": [0.771, 1.702], "r²SCAN": [0.798, 1.716], "PBEsol": [0.803, 1.496], "LDA": [0.787, 1.554], "HSE06": [0.829, 1.712]}}], "in_r²SCAN+rVV10": {"lattice_Å": {"a": 3.355, "c": 5.128}, "shift_between_the_domains_as_a_share_of_the_pure_host's": 0.906, "wall's_area_in_the_cell_Å2": 119.2, "pure_host's_wall_energy_mJ_per_m2": 299, "bonds_and_charges": {"about": "An ion's neighbours are the counter-ions within 1.27 times the mean of its three shortest bonds.", "in_a_single_domain": {"Al": {"ions_by_number_of_neighbours": {"4": 79, "5": 1}, "shortest_mean_longest_bond_Å": [1.826, 1.935, 2.431], "least_and_most_Bader_charge": [2.46, 2.5]}, "N": {"least_and_most_Bader_charge": [-2.5, -1.86]}, "Y": {"ions_by_number_of_neighbours": {"4": 29, "5": 11}, "shortest_mean_longest_bond_Å": [2.104, 2.255, 2.804], "least_and_most_Bader_charge": [1.91, 2.0]}}, "within_2.9_Å_of_the_walls": {"Al": {"ions_by_number_of_neighbours": {"4": 43}, "shortest_mean_longest_bond_Å": [1.821, 1.925, 2.173], "least_and_most_Bader_charge": [2.46, 2.5]}, "N": {"least_and_most_Bader_charge": [-2.5, -2.02]}, "Y": {"ions_by_number_of_neighbours": {"4": 13, "5": 8}, "shortest_mean_longest_bond_Å": [2.128, 2.265, 2.775], "least_and_most_Bader_charge": [1.93, 2.01]}}}}, "gap_on_the_k-mesh,_which_misses_Γ,_in_a_single_domain_and_with_the_walls_eV": {"r²SCAN+rVV10": [3.24, 3.17], "HSE06": [4.05, 3.96]}, "structure_in_r²SCAN+rVV10": {"about": "The atoms within 2.9 Å of the plane where the domains were joined, in Å.", "cell": [[10.257, 0.0, 0.0], [0.0, 11.624, 0.0], [-0.095, 2.696, 25.111]], "atoms": ["Al -0.184 4.845 -2.455", "Al 2.188 6.667 -2.464", "N 0.312 6.700 -2.555", "N 2.580 4.728 -2.480", "Y -0.199 10.661 -2.719", "Al 2.227 1.029 -2.486", "N 0.371 1.217 -2.520", "N 2.563 10.731 -2.466", "Y 4.835 4.986 -2.380", "Al 7.568 6.698 -2.319", "N 5.732 7.031 -2.019", "N 8.154 4.958 -2.317", "Y 4.897 10.651 -2.473", "Al 7.459 0.936 -2.737", "N 5.591 1.007 -2.830", "N 7.765 10.672 -2.687", "Al -0.277 2.120 -0.987", "Al 2.156 3.798 -0.840", "N 0.266 3.911 -0.842", "N 2.772 1.984 -0.893", "Al -0.106 7.517 -0.859", "Al 2.161 9.588 -0.953", "N 0.233 9.352 -0.997", "N 2.732 7.676 -0.906", "Y 5.033 2.024 -0.990", "Al 7.605 3.953 -0.839", "N 5.712 4.024 -0.665", "N 8.000 2.125 -1.303", "Al 4.684 7.830 -0.667", "Y 7.498 9.329 -0.928", "N 5.280 9.563 -0.546", "N 8.315 7.341 -0.787", "Y 0.092 10.682 0.768", "Al 2.898 0.899 0.706", "N -0.168 1.329 0.784", "N 2.312 10.753 0.541", "Al 0.357 4.738 0.917", "Al 2.753 6.684 0.822", "N 0.011 6.596 0.902", "N 2.360 4.750 0.868", "Al 5.644 10.604 0.921", "Y 7.868 1.221 0.774", "N 4.923 0.681 0.793", "N 7.621 10.687 0.807", "Y 5.693 5.133 1.196", "Al 8.385 6.470 0.823", "N 4.610 7.051 1.002", "N 7.969 4.605 0.935", "Al 0.431 7.562 2.497", "Y 3.027 9.679 2.322", "N -0.191 9.329 2.496", "N 2.250 7.629 2.344", "Al 0.453 2.018 2.472", "Al 2.856 3.774 2.502", "N -0.090 3.843 2.574", "N 2.475 1.850 2.407", "Al 5.543 7.707 2.457", "Y 7.843 9.482 2.582", "N 5.390 9.672 2.651", "N 7.363 7.309 2.145", "Y 5.283 1.892 2.643", "Al 8.260 3.725 2.631", "N 4.693 3.973 2.772", "N 7.500 2.014 2.779"]}, "run_times": ["r²SCAN+rVV10 relaxation of the unit cell, with starts or steps proposed by the learned potential PET-MAD, and its Berry phases (4 atoms): 26 s on 8 vCPUs (AMD EPYC).", "r²SCAN+rVV10 relaxations and elastic bands of a clean wall in the DFT code, with starts or steps proposed by the learned potential PET-MAD (60 atoms): 322 s on 8 vCPUs (AMD EPYC).", "r²SCAN+rVV10 single points, with a search for lower electronic states (60 atoms): 61 s on 8 vCPUs (AMD EPYC).", "r²SCAN+rVV10 relaxations of the alloy's two single domains, in the DFT code, with starts or steps proposed by the learned potential PET-MAD (240 atoms): 921 s on 16 vCPUs (AMD EPYC).", "r²SCAN+rVV10 relaxations of the alloy with the wall at one place, in the DFT code, with starts or steps proposed by the learned potential PET-MAD, 5 runs (240 atoms): 327 to 522 s each on 16 vCPUs (AMD EPYC).", "r²SCAN+rVV10 elastic bands of one step of the wall, in the DFT code, with starts or steps proposed by the learned potential PET-MAD, 3 runs (240 atoms): 1,983 to 1,987 s each on 16 vCPUs (AMD EPYC).", "r²SCAN+rVV10 single points, with a search for lower electronic states (240 atoms): 1,783 s on 16 vCPUs (AMD EPYC).", "r²SCAN relaxation of the unit cell, with starts or steps proposed by the learned potential PET-MAD, and its Berry phases (4 atoms): 22 s on 8 vCPUs (AMD EPYC).", "r²SCAN single points, with a search for lower electronic states (240 atoms): 2,079 s on 16 vCPUs (AMD EPYC).", "PBEsol relaxation of the unit cell, with starts or steps proposed by the learned potential PET-MAD, and its Berry phases (4 atoms): 20 s on 8 vCPUs (AMD EPYC).", "PBEsol single points, with a search for lower electronic states (240 atoms): 551 s on 16 vCPUs (AMD EPYC).", "LDA relaxation of the unit cell, with starts or steps proposed by the learned potential PET-MAD, and its Berry phases (4 atoms): 17 s on 8 vCPUs (AMD EPYC).", "LDA single points, with a search for lower electronic states (240 atoms): 380 s on 16 vCPUs (AMD EPYC).", "HSE06 relaxation of the unit cell, with starts or steps proposed by the learned potential PET-MAD (4 atoms): 19 s on 8 vCPUs (AMD EPYC).", "HSE06 single points, with a search for lower electronic states (240 atoms): 192 s on one H200."]}